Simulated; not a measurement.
{"formula": "TmAlGe", "space_group": "Cmcm", "property": "optical response and colour of a metal", "method": {"name": "r²SCAN", "program": "our DFT code", "known_error": "In our tests on 21 metals, its reflectance near 633 nm missed the measured one by 4 percentage points in the median, but by 19 to 28 in copper, TiN and AuAl₂, and in an earlier test by 38 in VN."}, "notes": ["The spectrum is that of independent particles, without local fields or spin–orbit coupling. The free electrons' damping isn't calculated, but taken as 0.1 eV. The transitions between bands are smeared by 0.1 eV, and their lifetimes, which would smooth peaks and dips, are left out.", "A reflectance is a flat surface's at normal incidence, and the colour is that of its mirror reflection in daylight. They and ε are means over polarisations. The film is free-standing and has that mean ε, and the sunlight is AM1.5G. The sphere is far smaller than the wavelength, and a value for a range is a mean over photon energy. The dip is the lowest clear local minimum from 390 to 750 nm, and its place is only rough.", "The 4f electrons of Tm are held in the core, so every transition from or to them is missing.", "The lowest plasmon is taken as the first energy at which ε₁ rises through zero with an ε₂ under 2, or under 5 if that zero is sharp. The strongest peak of energy loss can lie far higher. Over 8 eV ε₁ often grazes zero, so the plasmon can be many eV wide, and another zero could have counted. Its energy hasn't been tested against measurement.", "The remaining notes are on the crystal's structure and ground state.", "Tm is calculated as trivalent, with its 4f electrons held in the core, so their moment and levels are left out. Its PAW file is pslibrary's, regenerated with an added f projector that was set by agreement with VASP."], "structure": {"cell": {"a": 4.004, "b": 10.286, "c": 5.67}, "sites": [["Tm", "4c", 0, 0.3108, 0.25], ["Al", "4a", 0, 0, 0], ["Ge", "4c", 0, 0.6081, 0.25]], "relaxed_in": "r²SCAN", "starting_structure": "a calculated one from the Materials Project"}, "values": {"unscreened_plasma_energy_of_free_electrons_eV": 4.34, "least_unscreened_plasma_energy_over_polarisations_eV": 3.53, "polarisation_of_plasmon_and_onset": "along a", "lowest_plasmon_eV": 15.93, "interband_onset_eV": null, "reflectance_percent": {"450 nm": 54, "550 nm": 52, "633 nm": 56, "650 nm": 56}, "permittivity_at_633_nm": {"ε1": 2.5, "ε2": 26}, "dip_in_reflectance": {"wavelength_nm": 520, "reflectance_percent": 50}, "interband_ε2": {"0.5 eV": 21, "0.75 eV": 20, "1 eV": 29, "1.25 eV": 25, "1.5 eV": 21, "2 eV": 24, "3 eV": 20, "5 eV": 11}, "colour_CIELAB": {"L*": 78, "a*": 4, "b*": -1, "C*": 4}, "sunlight_absorbed_by_an_opaque_piece_percent": 45, "daylight_through_a_10_nm_film_percent": 21, "width_of_hyperbolic_range_eV": 0.0, "absorption_of_a_small_sphere_in_water_um2_per_um3": {"400 to 700 nm": 11, "700 to 1350 nm": 4.4}, "mean_interband_ε2_from_800_to_2500_nm": 24}, "ground_state": {"method": "r²SCAN", "program": "our DFT code", "energy_above_hull_meV_per_atom": 0, "magnetic_order_without_4f_moments": "none"}, "notes_on_the_results": {"notes": ["The free electrons' plasma energy is 4.34 eV (5.0 along a, 3.5 along b and 4.3 along c). The plasmon is given for light polarised along a, where the crystal conducts best. That polarisation's ε₁ first rises through zero at 0.83 eV, but with an ε₂ of 33 that is too damped to count as a plasmon. The lowest zero that is sharp, or has little loss, is the plasmon at 15.93 eV.", "Up to 8 eV, the mean ε₂ of the transitions between bands has local peaks of 29 at 1.0 eV, 28 at 1.8 eV and 22 at 2.7 eV. For light polarised along a, the ε₂ of the transitions between bands is already over 1 at 0.3 eV, the lowest energy that is looked at, so no onset is given. A clear window, in which it stays under 1 just above the plasmon, is looked for only where the plasmon lies under 5 eV.", "At 633 nm, by axis, ε is −2.4 + 26i along a, 9.4 + 20i along b and 0.46 + 31i along c. Depending on the polarisation, it reflects 59% along a, 49% along b and 60% along c, a contrast of 11 points.", "The absorption of a small sphere of it in water has no strong, clear peak between 0.5 and 5 eV, but rises to 48 μm² per μm³ by 5 eV. The sphere's plasmon needs ε₁ near −3.5 and a small ε₂.", "From 2.67 eV to 3.49 eV, ε₁ is negative for one polarisation and positive for another, and that is the widest of several such stretches. But to count as hyperbolic it has to be larger in size than ε₂ in both, and no such range is 0.05 eV wide. Within that stretch it comes nearest at 2.92 eV, where ε is 3.5 + 19i along a, 2.6 + 23i along b and −3.8 + 20i along c."]}, "run_times": {"this_property": ["Our DFT code, r²SCAN single point with independent-particle optics (6 atoms, 600 k-points, 45 empty bands): 10 min on 4 vCPUs (AMD EPYC)."]}}